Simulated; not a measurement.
{"formula": "BaMg3TiN4", "space_group": "Cm", "property": "point defect", "of": {"defect": "Mg vacancy", "site": ["Mg", "2a", 0.3748, 0, 0.1948]}, "method": {"name": "HSE06 supercell at one k-point, with the atoms held where r²SCAN left them after a search in PBEsol, and corrected for its size", "program": "VASP 6.6.1, with our DFT code for the band gap and the permittivities, and pydefect 0.10.1 for the correction"}, "notes": ["At a charge of 0 or above, the vacancy's holes can bond the anions around it in many ways. So further starting structures brought those anions together, or moved one towards the empty site. The most promising new structures, if any, were also relaxed in r²SCAN, and count where it finds them clearly lower. A still lower one isn't ruled out.", "Only the nearest neighbours are listed, so longer bonds may be left out.", "The remaining notes are on the crystal's structure and ground state.", "The gap in r²SCAN is typically 20 to 30% too narrow, by our tests."], "caution": "Some of these results are doubtful; see the notes after them.", "values": {"host_band_gap_eV": 3.33, "stable_charges": [4, -1, -2], "further_charges_may_be_stable": true, "transition_levels": [{"charges": "+4/-1", "above_valence_band_eV": 0.96, "below_conduction_band_eV": 2.37}, {"charges": "-1/-2", "above_valence_band_eV": 1.27, "below_conduction_band_eV": 2.06}]}, "structure": {"cell": {"a": 11.807, "b": 3.516, "c": 8.434, "beta": 134.28}, "sites": [["Ba", "2a", 0, 0, 0], ["Mg", "2a", 0.1848, 0, 0.5553], ["Mg", "2a", 0.3748, 0, 0.1948], ["Mg", "2a", 0.651, 0, 0.8303], ["Ti", "2a", 0.8204, 0, 0.4572], ["N", "2a", 0.2541, 0, 0.8546], ["N", "2a", 0.4044, 0, 0.6183], ["N", "2a", 0.62, 0, 0.3696], ["N", "2a", 0.7781, 0, 0.1967]], "relaxed_in": "r²SCAN", "starting_structure": "a calculated one, made by putting other elements into a structure from the Materials Project or the Crystallography Open Database and relaxing it with the learned potential PET-OMat"}, "ground_state": {"method": "r²SCAN", "program": "our DFT code", "energy_above_hull_meV_per_atom": 0, "magnetic_order": "none"}, "notes_on_the_results": {"notes": ["Charges from +4 to −2 were calculated, in a supercell of 72 atoms whose images lie 11.0 Å apart. There, at one mean-value k-point, away from Γ, VASP relaxed 51 defect structures with PBEsol, and then, with r²SCAN, the best at each charge that the defect held. A relaxation stops, often at its first step in the second functional, once it is predicted to gain under 4 meV more in the first or 8 meV in the second, and that gain is counted. One that runs out of steps may have up to 50 meV left. The size correction (after Kumagai and Oba) uses a static permittivity of 14.8 to 17.2 by axis. Of three sites it is on the one that is lowest at a charge of −2, by 0.03 and 0.33 eV in PBEsol. Its other charges were started only there, and on another site its levels may differ.", "VASP then ran HSE06 on eight of the defect's structures and on the perfect cell, with the atoms held. Those are the states that were stable in r²SCAN or might become so, and the hybrid hasn't tested any other charge. The valence-band top is the perfect cell's highest level, moved by r²SCAN's step from its k-point to the true top, and the gap of 3.3 eV is HSE06's by our DFT code.", "As the Fermi level rises through the gap, the defect's charge goes from +4 to −1, then −2. (+4/−1) lies 0.96 eV above the valence-band top and 2.37 eV below the conduction-band bottom. It takes more than one electron at once (negative U), and there the charge +3 lies 0.22 eV higher, +2 lies 0.75 eV higher, +1 lies 0.44 eV higher and 0 lies 0.50 eV higher. (−1/−2) lies 1.27 eV above the valence-band top and 2.06 eV below the conduction-band bottom.", "Counting from the valence-band top, the study from r²SCAN's energies, in the same gap, has (+4/−1) at 0.84 eV; (−1/−2) at 1.23 eV.", "At a charge of −2, its 4 nearest N (at first 2.10 to 2.14 Å away) move about 0.2 Å outwards. At a charge of −1, with one unpaired electron and 77% of the atoms' spin on one N, its 4 nearest N (at first 2.10 to 2.14 Å away) move about 0.2 Å outwards. At a charge of +4, one N atom nearby moves 2.3 Å, into the empty site, and then has 2 N at 1.33 to 1.36 Å.", "At a charge of +3, HSE06 leaves a force of 1.3 eV/Å, net of any in the perfect cell, on an atom of a localised state that misses being stable by 0.22 eV, so that state might gain up to some tenths of an eV by relaxing.", "The study in r²SCAN has these doubts, which the hybrid hasn't tested. With the Fermi level at the valence-band top, Ti on Mg's site and a distant vacancy of Ti together cost 1.8 eV less, so there this vacancy may turn into such a pair.", "HSE06 often makes so wide a gap too narrow, by a few tenths of an eV or, in the widest, by over 2 eV, so levels may lie further from one edge or both than is given, and one just inside the true gap may be missed."], "on_the_method": {"known_error": "This sort of defect wasn't checked systematically, but donors' levels deeper than 0.1 eV were 0.3 eV from measured ones on average, and anion vacancies' 0.5 eV."}}, "run_times": {"this_property": ["Our DFT code, r²SCAN single point (9 atoms, 81 k-points): 16 s on 4 vCPUs (Intel Xeon).", "Our DFT code, HSE06 single point with band energies (9 atoms, 81 k-points, bands at 8 k-points): 83 s on 16 vCPUs (AMD EPYC).", "Our DFT code, r²SCAN single point with band energies (9 atoms, 192 k-points, bands at 4 k-points): 18 s on 4 vCPUs (Intel Xeon).", "Our DFT code, r²SCAN DFPT Γ-point phonons, permittivity and Born charges with their ground state (9 atoms, 144 k-points, further k-points of its own for the field's response): 22 s on 16 vCPUs (AMD EPYC).", "pydefect, finite-size charge corrections, 66 runs: 1 to 5 s each on 4 vCPUs (AMD EPYC), summing to 2.7 min.", "Its runs, timed or not, include those on the perfect crystal, and the semilocal search for the defect's structures."]}}